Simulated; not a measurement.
{"formula": "SnV4O12", "space_group": "C2", "property": "second-order optical susceptibility", "method": {"name": "r²SCAN perturbation theory to third order, for the electrons at low frequency with the ions held", "program": "The DFT code, with our own scripts for the figures over directions", "known_error": "In our tests on 17 crystals with gaps over 1.5 eV in r²SCAN, a main entry was typically 15% from the one measured with infrared light and at worst 3 times it, in NaNO₂, and small entries were far rougher."}, "notes": ["The response has local fields but no excitons, and keeps r²SCAN's own gap, which is about 3.1 eV on its k-mesh, though a mesh can miss the band edges.", "d is half of χ⁽²⁾, in Voigt's notation with x along a, y along b and z normal to both. Symmetry, and Kleinman's at low frequency, gives the entries that aren't listed, and all change sign in the inverted crystal.", "A powder's d is Kurtz and Perry's root mean square over orientations, which ignores phase matching. The largest d is a size, without its sign.", "Where a cation has a lone pair, as Pb, Bi and Sn can, r²SCAN can greatly overstate the polar distortion, as it did in PbTiO₃ and Sn₂P₂S₆.", "The values leave out spin–orbit coupling.", "The remaining notes are on the crystal's structure and ground state.", "In our tests on thirteen oxides of pentavalent V, the gap in r²SCAN was from 13% narrower than the measured one to 30% wider, and more often wider."], "structure": {"cell": {"a": 10.219, "b": 8.897, "c": 5.867, "beta": 110}, "sites": [["Sn", "2a", 0, -0.0071, 0], ["V", "4c", 0.1966, 0.3287, 0.9781], ["V", "4c", 0.209, 0.5084, 0.4951], ["O", "4c", 0.1163, -0.0001, 0.3557], ["O", "4c", 0.1297, 0.8295, 0.9466], ["O", "4c", 0.1349, 0.4262, 0.7041], ["O", "4c", 0.1332, 0.1519, 0.9425], ["O", "4c", 0.1496, 0.4215, 0.198], ["O", "4c", 0.1667, 0.6805, 0.4633]], "relaxed_in": "r²SCAN", "starting_structure": "a calculated one from the Materials Project"}, "values": {"powder_d_pm_per_V": 4.08, "largest_d_with_pump_and_harmonic_polarised_alike_pm_per_V": 5.9, "light_polarised_for_that_d": "along b", "d_pm_per_V": {"d22": -5.9, "d23": -2.73, "d16": -2.43, "d14": 0.4}, "refractive_indices_for_light_polarised": {"at θ = 73° from z and φ = 0° from x": 1.848, "along b": 1.904, "at θ = 17° from z and φ = 180° from x": 2.074}, "miller_ratio_pm_per_V": 0.189}, "ground_state": {"method": "r²SCAN", "program": "dft", "energy_above_hull_meV_per_atom": 38, "magnetic_order": "none"}, "notes_on_the_results": {"notes": ["Miller's ratio is the powder's d over the cube of the mean linear susceptibility. The run bounds its own numerical error at 0.01 pm/V in an entry of d."]}, "run_times": {"this_property": ["r²SCAN DFPT Raman tensors and χ⁽²⁾ with their ground state (17 atoms, 3×3×3 k-mesh, further k-points of its own for the field's response): 46 s on 16 vCPUs (AMD EPYC)."]}}